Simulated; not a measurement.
{"capacitor": "A film of polar (Pca2₁) ZrO₂ (001), 8 cation planes thick, at the polar bulk's lattice, between N-ended TiN(111) electrodes", "model": "It's a periodic stack at 0 K, which starts as one domain with abrupt, coherent interfaces, though the search may move their outermost anions. One slab of the electrode joins the film's top to the next image's bottom, which shorts the capacitor. The cell's area is 80.0 Å², each plane has 6 of the film's cations, and the electrodes are strained onto it. Unless a change is named, the film starts stoichiometric, with each face ending in half of a plane of O, one for each outermost cation. Polarisation is counted from the cubic fluorite's, with every O kept between its two planes of cations.", "method": "Plane-wave PAW DFT in VASP 6.6.1 at 520 eV, with 2 irreducible k-points, Gaussian smearing of 0.15 eV and no spin. For each face the learned potential PET-MAD proposed structures, from a basin-hopping search of the registry and the outermost atoms' places, at one orientation of the electrode. Where it found several low ones, they were ranked by three DFT steps each, in a film of 6 cation planes whose middle was held as in the bulk. The whole stack's atoms and its third cell vector were then relaxed in r²SCAN+rVV10, with PET-MAD proposing the steps. Every other method is a single point on that structure. A barrier is the distance from the Fermi level to the film's band edge, extrapolated to its outermost cations along the straight line of the electrostatic potential at its middle's atoms, whose slope is the field. In a polar (001) fluorite that line is fitted with a tail from each face, which falls to 31% a plane, so its field is the one that the middle would have without the faces' distortions. r²SCAN+rVV10's edges are those of a crystal that repeats the film's middle, on a Γ-centred mesh and without spin–orbit coupling. Each other method's edges are those, moved by its difference from r²SCAN+rVV10 in the bulk. r²SCAN+rVV10, PBEsol, LDA and RPBE, whose gaps are too small, are each self-consistent in the whole stack, as is TASK, whose gap is wider. The values with HSE06's edges keep r²SCAN+rVV10's potential and Fermi level in the stack. The polarisation is the Berry phase of the crystal that repeats the middle, and the displacement field adds the electrons' response to the film's field, by PBEsol's optical permittivity. A layer's offset is null where it lacks a fifth or more of the bulk's anions. A contact is a pair within 1.2 times the sum of its covalent radii, and isn't a bond where anions lie between two metals.", "known_errors": "These ideal interfaces miss our marks against measured ones, which are rough, oxidised and full of defects. Our 52 barriers with HSE06's edges are a mean of 0.6 eV (28%) off, counting three that we couldn't calculate as wholly wrong, and their changes between electrodes 0.47 eV (94%), with 71% of signs right. In GaN the Fermi level always came out too near the valence band, by up to 1.2 eV. In our own tests, HSE06 in the whole stack differed from its edges alone by a mean of 0.15 eV, and by up to 0.7 (25%). An electrode twice as thick moved two stacks' barriers by up to 0.07 eV (3%), and Quantum ESPRESSO matched VASP's PBEsol barriers to a mean of 0.01 eV (under 1%). The barriers' changes on switching also miss our mark. Eight are a mean of 0.7 eV (130%) from measured ones, which is worse than guessing no change. SrRuO₃'s screening length on BaTiO₃ is 2.1 and 3.4 times two measured ones. An electrode twice as thick moved two stacks' changes by 0.05 eV (14 and 10%). Faces of nearly the same energy can have very different barriers, and the search can miss a lower one. Between HfO₂, Hf₀.₅Zr₀.₅O₂ and ZrO₂ on one electrode, beyond the usual shift between those films, 30% of the barriers differed by over 0.25 eV (14% of their mean), and the worst by 2.5 eV, which can reverse the change on switching. So such a difference may come from the face that was found, and not from the film or electrode.", "numerical_checks": "The relaxation took 6 DFT points, and left a largest force of 0.024 eV/Å. With the faces' tails fitted, r²SCAN+rVV10's voltage across the film, as the top's barrier less the bottom's, is 1.59 V, where a plain line gives 1.09. A single point with spin ended with no moment over 0.05 µB. A finer k-mesh moves PBEsol's barriers by up to 0.011 eV (0.3% of its gap), and the voltage across the film from 1.523 to 1.520 V (by 0%).", "the_film's_bulk": {"lattice": "stress-free", "atoms_in_its_cell": 12, "that_cell's_r²SCAN+rVV10_edges_A": [5.269, 5.059, 5.081], "angles_deg": [90.0, 90.0, 90.0], "gaps_eV": {"r²SCAN+rVV10": 4.39, "PBEsol": 3.83, "LDA": 3.79, "RPBE": 3.93, "TASK": 5.1, "HSE06": 5.53}, "the_polar_phase's_r²SCAN+rVV10_polarisation_across_the_film_uC_per_cm2": 54.3, "its_PBEsol_optical_permittivity": 5.43}, "the_electrodes": {"crystal": "rock-salt TiN", "face": "N-ended TiN(111)", "r²SCAN+rVV10_bulk_a_b_c_A": [4.222, 4.222, 4.222], "principal_strains_to_fit_the_film_percent": [1.9, 1.7], "atomic_planes": 11, "atoms_in_its_first_plane": {"N": 10}}, "on_switching": {"about": "The downward state is the upward one inverted. Each polarity has its own lowest interfaces, so these include any change in their bonding or registry, which a real electrode may not follow. The effective screening length is ε₀ times the barrier's change over the displacement field's, and is negative where that bonding outweighs the imperfect screening.", "either_electrode": {"electron_barrier_with_the_polarisation_pointing_away_less_towards_it_eV": {"r²SCAN+rVV10": -1.59, "PBEsol": -1.52, "LDA": -1.53, "RPBE": -1.54, "TASK": -1.69, "the_methods_agree_in_sign": "yes", "PBEsol_on_a_finer_k-mesh": -1.52}, "r²SCAN+rVV10_effective_screening_length_A": -0.093}}, "polarised_upwards": {"outcome": "It stays polar, with 132% of the bulk's polarisation across its middle.", "between_the_outermost_cation_planes_A": 17.4, "barriers_at_the_bottom_and_top_eV": {"HSE06's edges on r²SCAN+rVV10's line-up": {"for_electrons": [2.8, 4.39], "for_holes": [2.79, 1.2]}, "r²SCAN+rVV10": {"for_electrons": [2.39, 3.98], "for_holes": [2.06, 0.47]}, "PBEsol": {"for_electrons": [2.07, 3.59], "for_holes": [1.82, 0.29]}, "LDA": {"for_electrons": [2.04, 3.57], "for_holes": [1.8, 0.27]}, "RPBE": {"for_electrons": [2.09, 3.64], "for_holes": [1.89, 0.35]}, "TASK": {"for_electrons": [2.76, 4.46], "for_holes": [2.39, 0.7]}, "PBEsol_on_a_finer_k-mesh": {"for_electrons": [2.08, 3.6], "for_holes": [1.81, 0.28]}}, "upward_field_in_the_film_MV_per_cm": {"r²SCAN+rVV10": 9.1, "PBEsol": 8.8, "LDA": 8.8, "RPBE": 8.9, "TASK": 9.7}, "r²SCAN+rVV10_in_the_middle": {"upward_polarisation_of_its_structure_at_no_field_uC_per_cm2": 71.7, "upward_displacement_field_uC_per_cm2": 76.1, "strain_across_the_film_percent": -0.9}, "r²SCAN+rVV10_cation_planes_from_the_bottom": {"height_A": [0.0, 2.52, 5.06, 7.59, 10.11, 12.62, 15.07, 17.4], "cations'_offset_above_their_layer's_anions_A": [null, 0.37, 0.37, 0.38, 0.38, 0.4, 0.41, null], "that_offset_in_the_bulk_A": [0.29, 0.29, 0.29, 0.29, 0.29, 0.29, 0.29, 0.29], "states_at_the_Fermi_level_per_eV_and_cation": [0.00019, 8.5e-06, 7.9e-07, 2.7e-07, 1.9e-06, 1.9e-05, 0.00018, 0.0029], "nearest_phase_of_each_pair_of_neighbouring_layers": ["polar upwards", "polar upwards", "polar upwards", "polar upwards", "polar upwards", "polar upwards, but distorted", "polar upwards, but distorted"], "cations'_mean_Bader_charge_e": [2.64, 2.68, 2.68, 2.68, 2.68, 2.68, 2.68, 2.61]}, "r²SCAN+rVV10_interfaces": {"bottom": {"outermost_cations_to_the_electrode's_first_plane_A": 3.66, "that_plane's_buckling_A": 0.28, "outermost_non-metals'_heights_beyond_those_cations_A": {"O": [1.25, 1.28, 1.28, 1.31, 1.31, 1.31]}, "contacts_from_the_film_to_the_electrode": [{"pair": "O–Ti", "per_nm2": 7.5, "shortest_and_mean_A": [1.94, 1.96]}, {"pair": "Zr–Ti", "per_nm2": 10.0, "shortest_and_mean_A": [3.05, 3.6]}], "Bader_charge_of_the_electrode's_nearer_half_e_per_nm2": 2.67, "outermost_non-metals'_mean_Bader_charges_e": {"O": -1.27}, "search": "PET-MAD relaxed 192 structures, and DFT tried 4. In J/m² over the chosen one they had 0.00, 0.08, 0.03, 0.03 in r²SCAN+rVV10, roughly, and 0.00, 0.02, 0.04, 0.05 on PET-MAD."}, "top": {"outermost_cations_to_the_electrode's_first_plane_A": 2.12, "that_plane's_buckling_A": 0.12, "outermost_non-metals'_heights_beyond_those_cations_A": {"O": [-0.17, -0.15, -0.15, -0.14, -0.08, 0.49]}, "contacts_from_the_film_to_the_electrode": [{"pair": "O–Ti", "per_nm2": 1.3, "shortest_and_mean_A": [2.03, 2.03]}, {"pair": "Zr–N", "per_nm2": 13.8, "shortest_and_mean_A": [2.27, 2.57]}, {"pair": "Zr–Ti", "per_nm2": 22.5, "shortest_and_mean_A": [3.14, 3.52]}], "the_film_is_reconstructed_here": "Its atoms under the outermost cations lie up to 0.7 Å from the bulk's sites.", "Bader_charge_of_the_electrode's_nearer_half_e_per_nm2": -3.53, "outermost_non-metals'_mean_Bader_charges_e": {"O": -1.26}, "search": "PET-MAD relaxed 192 structures, and DFT tried 4. In J/m² over the chosen one they had 0.01, 0.00, 0.08, 0.02 in r²SCAN+rVV10, roughly, and -0.00, 0.00, 0.01, 0.03 on PET-MAD."}}, "r²SCAN+rVV10_structure": {"formula": "O96Zr48N60Ti50", "cell_A": [[5.269, 0.0, 0.0], [0.0, 15.177, 0.0], [-1.393, 0.122, 34.87]], "only_these_atoms_are_printed": "those from 0.7 Å inside the outermost cations' planes to 3.7 Å outside", "atoms_x_y_z_A": "N 0.52 2.62 -3.67; N 3.11 7.24 -3.59; N 3.19 10.37 -3.57; N 0.48 5.74 -3.57; N 0.56 11.76 -3.48; Ti 5.03 4.08 -2.81; Ti 2.40 8.84 -2.79; Ti 5.05 13.40 -2.77; O 1.04 4.09 -1.31; O 1.03 13.82 -1.31; O 3.83 13.73 -1.31; O 3.83 3.83 -1.28; O 3.67 8.69 -1.28; O 1.20 8.88 -1.25; Zr 2.48 2.78 -0.10; Zr 2.45 12.82 -0.07; Zr 5.09 9.87 -0.06; Zr 5.09 14.99 -0.02; Zr 2.47 7.75 0.11; Zr 5.10 4.90 0.13; O 3.34 0.96 0.37; O 0.72 1.61 0.43; O 3.33 11.04 0.47; O 0.69 11.66 0.50; O 0.67 6.70 0.61; O 3.30 5.96 0.61; O 2.10 1.85 17.23; O 4.74 0.67 17.25; O 2.15 11.99 17.25; O 4.78 10.81 17.25; O 2.09 6.98 17.32; Zr 0.18 2.50 17.34; Zr 2.86 10.18 17.35; Zr 2.73 5.10 17.38; Zr 0.23 12.63 17.38; Zr 2.85 0.03 17.45; Zr 0.22 7.66 17.49; O 4.59 5.86 17.89; N 3.39 4.23 19.45; N 3.52 13.49 19.46; N 0.86 8.90 19.47; N 0.93 14.94 19.50; N 0.76 2.82 19.52; N 1.08 5.87 19.55; N 3.46 1.26 19.57; N 3.40 10.42 19.57; N 0.78 11.97 19.57; N 3.55 7.48 19.58; Ti 4.45 5.82 19.91; Ti 1.71 1.31 20.39; Ti 1.76 13.46 20.40; Ti 4.41 14.97 20.40; Ti 4.31 11.95 20.43; Ti 1.67 10.42 20.43; Ti 4.30 2.82 20.45; Ti 4.39 8.91 20.45; Ti 1.83 7.39 20.47; Ti 1.70 4.34 20.47"}}, "notes_on_the_results": {"doubts": ["In this stack, the bottom electrode's plane 2, counted from the film, rearranged, with atoms 0.7 Å (rms) from its crystal's sites."]}, "run_times": ["r²SCAN+rVV10 relaxation of the film's bulk crystal in VASP (12 atoms): 608 s on 32 vCPUs (AMD EPYC).", "r²SCAN+rVV10, PBEsol, LDA, RPBE, TASK band edges of the film's bulk crystal in VASP (12 atoms): 92 s on 32 vCPUs (AMD EPYC).", "HSE06 band edges of the film's bulk crystal in VASP (12 atoms): 2,387 s on 32 vCPUs (AMD EPYC).", "r²SCAN+rVV10 Berry phases and PBEsol optical permittivity of the film's bulk crystal in VASP (12 atoms): 736 s on 32 vCPUs (AMD EPYC).", "r²SCAN+rVV10 relaxation of an electrode's bulk crystal in VASP (8 atoms): 752 s on 16 vCPUs (AMD EPYC).", "search for an interface's structure with the learned potential PET-MAD, 2 runs (182 atoms): 1,332 to 1,600 s each on 32 vCPUs (AMD EPYC).", "first relaxation of a capacitor with the learned potential PET-MAD, 8 runs (218 to 254 atoms): 22 to 48 s each on 8 vCPUs (AMD EPYC, Intel Xeon).", "r²SCAN+rVV10 relaxation of a capacitor in VASP, with steps from PET-MAD, 8 runs (218 to 254 atoms): 3,290 to 10,027 s each on 32 vCPUs (AMD EPYC, Intel Xeon).", "r²SCAN+rVV10 single point of a capacitor in VASP, with Bader charges by critic2 (254 atoms): 3,053 s on 32 vCPUs (AMD EPYC).", "PBEsol, LDA, RPBE single points of a capacitor in VASP (254 atoms): 3,868 s on 32 vCPUs (AMD EPYC).", "PBEsol single point of a capacitor in VASP (254 atoms): 3,777 s on 32 vCPUs (AMD EPYC).", "r²SCAN+rVV10 single point of a capacitor with spin in VASP (254 atoms): 6,322 s on 32 vCPUs (AMD EPYC).", "TASK single point of a capacitor in VASP (254 atoms): 4,056 s on 32 vCPUs (AMD EPYC).", "r²SCAN+rVV10 band edges and Berry phase of a crystal that repeats the film's middle in VASP (12 atoms): 102 s on 32 vCPUs (AMD EPYC)."]}